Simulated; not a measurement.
{"formula": "Nb6CrGa", "space_group": "Pm-3", "property": "plasma frequency and Fermi velocity", "method": {"name": "r²SCAN", "program": "The DFT code and BoltzTraP2 26.3.1", "known_error": "In our tests on 28 metals, its plasma frequencies missed the measured ones by 13% in the median and were mostly too high, most of all in the magnets Fe and FeSn, at 1.7 and 2.6 times the measured."}, "notes": ["BoltzTraP2 interpolated the bands from 589 irreducible k-points. The sums over the Fermi surface are at 300 K, without spin–orbit coupling. The plasma frequency is Drude's, unscreened. All electrons are taken to have one mean free path λ, which isn't calculated. Correlations that make electrons heavier are left out.", "These are the figures of the magnetic order that is given, and can change much with that order.", "The remaining notes are on the crystal's structure and ground state.", "r²SCAN puts the magnetic metals Cr, Fe and Co too low in energy beside many of their compounds, so one that has been made can seem unstable, most of all where that element is among its competing phases.", "r²SCAN can give a metal moments that are too large, or that the real one lacks, and can choose the wrong order."], "structure": {"cell": {"a": 5.158}, "sites": [["Nb", "6f", 0.2448, 0, 0.5], ["Cr", "1a", 0, 0, 0], ["Ga", "1b", 0.5, 0.5, 0.5]], "relaxed_in": "r²SCAN", "starting_structure": "a guess, made by putting other elements into a known structure and scaling its cell"}, "values": {"plasma_frequency_eV": 3.21, "rms_fermi_velocity_1e5_m_per_s": 3.34, "resistivity_times_mean_free_path_1e-16_ohm_m2": 18.0, "spin_polarisation_of_current_percent": 20}, "ground_state": {"method": "r²SCAN", "program": "dft", "energy_above_hull_meV_per_atom": 30, "magnetic_order": "ferromagnetic"}, "notes_on_the_results": {"notes": ["The mean plasma frequency is 2.49 eV for the majority spin and 2.03 eV for the minority spin, which add in squares. In these sums the two spins have 0.20 and 0.41 states per eV and atom, with root-mean-square velocities of 4.52 and 2.58 × 10⁵ m/s. With one relaxation time, the current's spin polarisation is 20%, in favour of the majority spin."]}, "run_times": {"this_property": ["r²SCAN single point with band energies, 7 runs (8 atoms, 686 k-points, spin-polarised): from 8 s (bands at 45 k-points) to 23 s (bands at 320 k-points) on 16 vCPUs (AMD EPYC), summing to 1.8 min.", "BoltzTraP2, band interpolation and Boltzmann transport, 4 runs (8 atoms): from 5 s (12 bands, 90 irreducible k-points) to 10 s (12 bands, 589 irreducible k-points) on 4 vCPUs (AMD EPYC), summing to 28 s.", "Together these used 30 vCPU-minutes."]}}